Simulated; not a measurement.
{"formula": "RhAuZn", "space_group": "P6_3/mmc", "property": "optical response and colour of a metal", "method": {"name": "r²SCAN", "program": "dft", "known_error": "In our tests on 21 metals, its reflectance near 633 nm missed the measured one by 4 percentage points in the median, but by 19 to 28 in copper, TiN and AuAl₂, and in an earlier test by 38 in VN."}, "notes": ["The spectrum is that of independent particles, without local fields or spin–orbit coupling. The free electrons' damping isn't calculated, but taken as 0.1 eV. The transitions between bands are smeared by 0.1 eV, and their lifetimes, which would smooth peaks and dips, are left out.", "A reflectance is a flat surface's at normal incidence, and the colour is that of its mirror reflection in daylight. They and ε are means over polarisations. The film is free-standing and has that mean ε, and the sunlight is AM1.5G. The sphere is far smaller than the wavelength, and a value for a range is a mean over photon energy.", "r²SCAN puts the filled d bands of Au too high, so any transitions from them begin too low, in a true metal by some tenths of an eV.", "The lowest plasmon is taken as the first energy at which ε₁ rises through zero with an ε₂ under 2, or under 5 if that zero is sharp. The strongest peak of energy loss can lie far higher. Over 8 eV ε₁ often grazes zero, so the plasmon can be many eV wide, and another zero could have counted. Its energy hasn't been tested against measurement."], "structure": {"cell": {"a": 4.381, "c": 5.369}, "sites": [["Rh", "2c", "1/3", "2/3", 0.25], ["Au", "2a", 0, 0, 0], ["Zn", "2d", "1/3", "2/3", 0.75]], "relaxed_in": "r²SCAN", "starting_structure": "a calculated one from the Alexandria database"}, "values": {"unscreened_plasma_energy_of_free_electrons_eV": 4.08, "least_unscreened_plasma_energy_over_polarisations_eV": 3.66, "polarisation_of_plasmon_and_onset": "along c", "lowest_plasmon_eV": 12.72, "interband_onset_eV": null, "reflectance_percent": {"450 nm": 54, "550 nm": 59, "633 nm": 63, "650 nm": 65}, "permittivity_at_633_nm": {"ε1": -9.2, "ε2": 20}, "interband_ε2": {"0.5 eV": 30, "0.75 eV": 36, "1 eV": 32, "1.25 eV": 31, "1.5 eV": 41, "2 eV": 19, "3 eV": 9.8, "5 eV": 5.2}, "plasmonic_quality_−ε1/ε2_at_633_nm": 0.47, "colour_CIELAB": {"L*": 81, "a*": 2, "b*": 5, "C*": 5}, "sunlight_absorbed_by_an_opaque_piece_percent": 40, "daylight_through_a_10_nm_film_percent": 25, "width_of_hyperbolic_range_eV": 0.0, "absorption_of_a_small_sphere_in_water_um2_per_um3": {"400 to 700 nm": 18, "700 to 1350 nm": 3.7}, "mean_interband_ε2_from_800_to_2500_nm": 34}, "ground_state": {"method": "r²SCAN", "program": "dft", "energy_above_hull_meV_per_atom": 91, "magnetic_order": "none"}, "notes_on_the_results": {"notes": ["The free electrons' plasma energy is 4.08 eV (3.7 across c and 4.8 along c). The plasmon is given for light polarised along c, where the crystal conducts best. That polarisation's ε₁ first rises through zero at 1.08 eV, but with an ε₂ of 24 that is too damped to count as a plasmon. The lowest zero that is sharp, or has little loss, is the plasmon at 12.72 eV.", "Up to 8 eV, the mean ε₂ of the transitions between bands has local peaks of 36 at 0.8 eV, 40 at 1.6 eV and 7.4 at 6.8 eV. For light polarised along c, the ε₂ of the transitions between bands is already over 1 at 0.3 eV, the lowest energy that is looked at, so no onset is given. A clear window, in which it stays under 1 just above the plasmon, is looked for only where the plasmon lies under 5 eV.", "At 633 nm, by axis, ε is −4.2 + 19i across c and −19 + 20i along c. Depending on the polarisation, it reflects 58% across c and 75% along c, a contrast of 17 points.", "Between 0.5 and 5 eV, a small sphere of it in water absorbs with its most prominent peak at 4.96 eV, where its cross-section for each volume is 67 μm² per μm³ and ε is −0.20 + 5.7i for the polarisation that absorbs most. The sphere's plasmon needs ε₁ near −3.5 and a small ε₂.", "From 0.55 eV to 1.07 eV, ε₁ is negative for one polarisation and positive for another, and that is the widest of several such stretches. But to count as hyperbolic it has to be larger in size than ε₂ in both, and no such range is 0.05 eV wide. Within that stretch it comes nearest at 0.92 eV, where ε is 12 + 37i across c and −9.8 + 35i along c."]}, "run_times": {"this_property": ["r²SCAN single point with independent-particle optics (6 atoms, 800 k-points, 87 bands, k·p interpolation between the k-points): 59 s on 4 vCPUs (AMD EPYC)."]}}